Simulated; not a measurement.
{"formula": "YMg3Ni7Rh", "space_group": "R3m", "property": "Bader charges", "method": {"name": "r²SCAN, with Bader's analysis of the density", "program": "our DFT code", "known_error": "In our tests on over 100 crystals, our DFT code's and VASP's mean charges of an element differed by 0.01 e in the median, and by about 0.3 e at most, in perchlorates, where our DFT code's match a calculation with all the electrons."}, "notes": ["Sites are numbered by element in the order of the structure's list, and are given only where an element's atoms differ by 0.05 e or more.", "A Bader charge is not an oxidation state: in a salt it's usually smaller, and in an alloy it also counts how the atoms share the space.", "Our own script averages the atoms' charges, and gives any maximum of the density on a bond between two like atoms of a non-metal or metalloid to those atoms.", "Electrons between the atoms, as in an electride, count as an atom's unless the density has a maximum there."], "caution": "The crystal's structure or ground state is in some doubt; see the notes after the results.", "structure": {"cell": {"a": 4.829, "c": 24.504}, "sites": [["Y", "3a", 0, 0, 0], ["Mg", "3a", 0, 0, 0.1268], ["Mg", "3a", 0, 0, 0.4957], ["Mg", "3a", 0, 0, 0.6137], ["Ni", "3a", 0, 0, 0.8108], ["Ni", "9b", 0.1674, 0.8326, 0.3983], ["Ni", "9b", 0.1667, 0.8333, 0.8902], ["Rh", "3a", 0, 0, 0.3097]], "relaxed_in": "r²SCAN", "starting_structure": "a calculated one, made by putting other elements into a structure from the Materials Project or the Crystallography Open Database and relaxing it with the learned potential PET-OMat"}, "values": {"mean_charges_e": {"Y": 1.58, "Mg": 1.58, "Ni": -0.72, "Rh": -1.32}, "charges_of_unlike_sites_e": {"Ni1": -0.8, "Ni2": -0.67, "Ni3": -0.74}, "mean_basin_volumes_Å3": {"Y": 14.1, "Mg": 5.8, "Ni": 16.0, "Rh": 21.4}}, "ground_state": {"method": "r²SCAN", "program": "our DFT code", "energy_above_hull_meV_per_atom": 27, "magnetic_order": "ferromagnetic", "kind_of_order_is_decided_in_this_method": false}, "notes_on_the_results": {"notes": ["The remaining notes are on the crystal's structure and ground state.", "The magnetic order is undecided, since the lowest states are too close to rank with confidence. DFT often gives a metal weak moments that the real one lacks, so this one's may not be real."]}, "run_times": {"this_property": ["Our DFT code, r²SCAN single point with Bader charges (12 atoms, 500 k-points, spin-polarised): 52 s on 16 vCPUs (AMD EPYC)."]}}